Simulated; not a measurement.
{"formula": "HgIn2Te4", "space_group": "I-42m", "property": "relaxed structure and ground state", "method": {"name": "PBE", "program": "dft", "in_general": "The crystal is relaxed with density functional theory in a plane-wave PAW code, using PBE, a GGA functional, with spin. DFT starts from a learned potential's guess (PET-MAD or PET-OMat) where that lies near the starting structure, and from the starting structure too where the guess goes far. A few collinear magnetic orders are tried wherever a moment survives, and the relaxation keeps the starting symmetry unless such an order lowers it. All this is at 0 K, for perfectly ordered crystals, without zero-point energy, spin–orbit coupling, a Hubbard U or long-range dispersion forces.", "caveats": ["Spin–orbit coupling, which is left out, may narrow or close this gap. In our tests on 257 tellurides, pooled over methods from PBE and r²SCAN to hybrids and G₀W₀, it took 0.2 eV off the gap in the median, and up to 0.6.", "Two orderings of Hg and In have been reported. This is the one in I-42m, and the one in I-4 is calculated apart."]}, "structure": {"cell": {"a": 6.32, "c": 12.949}, "sites": [["Hg", "2a", 0, 0, 0], ["In", "4d", 0, 0.5, 0.25], ["Te", "8i", 0.2781, 0.2781, 0.1142]], "relaxed_in": "PBE", "starting_structure": "a guess, made by ordering Hg and In as in a defect stannite, in the cell of an entry of the Crystallography Open Database", "before_relaxation": {"space_group": "I-42m", "cell": {"a": 6.186, "c": 12.37}, "sites": [["Hg", "2a", 0, 0, 0], ["In", "4d", 0, 0.5, 0.25], ["Te", "8i", 0.273, 0.273, 0.113]]}}, "values": {"volume_Å3_per_atom": 36.94, "density_g_per_cm3": 6.04, "formation_energy_eV_per_atom": -0.301, "band_gap_eV": 0.43, "least_direct_gap_eV": 0.43, "magnetic_order": "none"}, "notes_on_the_results": {"notes": ["Relaxed HgIn₂Te₄: space group I-42m, 7 atoms in the primitive cell, 36.94 Å³ per atom, 6.04 g/cm³", "Neighbours: Hg has 4 Te at 2.89 Å [HgTe₄ tetrahedron, angles 105 to 118°]. In has 4 Te at 2.85 Å [InTe₄ tetrahedron, angles 104 to 112°]. Te has 2 In at 2.85 Å and 1 Hg at 2.89 Å.", "Formation energy: −0.301 eV per atom, from bcc Hg (space group Im-3m; PBE puts this form 12 meV per atom lower than α-Hg), tetragonal In (space group I4/mmm) and trigonal Te (space group P3_121).", "Magnetism: no moments survive from a start with parallel spins.", "Band gap (PBE): 0.43 eV, direct, at Γ. Spin–orbit coupling, which is left out, may narrow or close this gap. In our tests on 257 tellurides, pooled over methods from PBE and r²SCAN to hybrids and G₀W₀, it took 0.2 eV off the gap in the median, and up to 0.6."]}, "run_times": {"this_calculation": ["The learned potential PET-MAD, first guess at the structure, which DFT may not use (7 atoms): 16 s on 4 vCPUs (AMD EPYC).", "PBE single point, 2 runs (7 atoms): 23 s (6×6×6 k-mesh) and 29 s (36 k-points, spin-polarised) on 4 vCPUs (Intel Xeon).", "PBE relaxation, 2 runs (7 atoms): 24 s (147 k-points, 2 steps) and 48 s (75 k-points, 7 steps) on 4 vCPUs (Intel Xeon).", "PBE single point with band energies, 4 runs (7 atoms, 5×5×5 k-mesh): from 7 s (bands at 10 k-points) to 15 s (bands at 61 k-points) on 4 vCPUs, summing to 40 s.", "Together these used 12 vCPU-minutes."]}}